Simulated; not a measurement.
{"formula": "Sr3SbN", "space_group": "Pm-3m", "property": "phonon spectrum", "method": {"name": "harmonic phonons by finite displacements in r²SCAN+rVV10", "program": "The DFT code for the forces and phonopy 4.13 for the interpolation, with our own scripts for the force constants and sums", "known_error": "In our tests of r²SCAN on insulators without moments, the highest optical frequency at Γ, without any longitudinal shift, was typically 1.3% from the measured one (91 crystals) and the entropy at 298 K 1.2% (62), with nine in ten within about 6 and 4%, but one soft polar mode was 30% too low."}, "notes": ["The force constants are from frozen waves at 6 distinct wavevectors, on a superlattice that is at least 17 Å across.", "The LO–TO splitting is from Born charges and ε∞ found by perturbation theory with r²SCAN.", "The optical frequencies at Γ are without the shift of the longitudinal modes.", "The sums over the modes are given whether or not the crystal survives to each temperature, and leave out anharmonicity and thermal expansion.", "An instability between the calculated wavevectors could be missed, as could a weak one to a uniform strain.", "The Debye temperature is that of a Debye spectrum with the same mean frequency, and can lie far from the usual one, which rests on the sound waves.", "The dispersion's lines are in the reciprocal axes of the conventional cell, and run from Γ up to the wave that doubles the primitive cell. A point with * is interpolated, which is least sure for the lowest branches, and can make a real mode imaginary. At ζ = 0 the longitudinal modes have their shift for that direction.", "The values leave out spin–orbit coupling.", "The remaining notes are on the crystal's structure and ground state.", "Without spin–orbit coupling, a narrow gap in r²SCAN+rVV10 of a compound of Sb, Te, Hg or Tl can be too wide as well as too narrow."], "caution": "The crystal's structure or ground state is in some doubt; see the notes after the results.", "structure": {"cell": {"a": 5.162}, "sites": [["Sr", "3c", 0, 0.5, 0.5], ["Sb", "1a", 0, 0, 0], ["N", "1b", 0.5, 0.5, 0.5]], "relaxed_in": "r²SCAN+rVV10", "starting_structure": "a calculated one from the Materials Project"}, "values": {"has_imaginary_modes": false, "highest_frequency_cm-1": 426, "optical_frequencies_at_gamma_cm-1": [80, 80, 80, 85, 85, 85, 164, 164, 164, 253, 253, 253], "highest_longitudinal_frequency_at_gamma_cm-1": 361, "frequencies_at_zone_boundary_cm-1": {"M": [30, 80, 88, 88, 93, 93, 94, 94, 121, 137, 153, 208, 278, 386, 386], "R": [32, 32, 32, 88, 88, 88, 122, 122, 131, 131, 131, 225, 402, 402, 402], "X": [63, 63, 74, 74, 85, 96, 97, 97, 123, 154, 154, 173, 273, 273, 426]}, "dispersion_cm-1": {"(ζ, 0, 0)": {"ζ = 0": [0, 0, 0, 80, 80, 80, 85, 85, 109, 164, 164, 165, 253, 253, 361], "ζ = 1/8*": [23, 23, 38, 80, 80, 81, 86, 86, 113, 163, 163, 166, 256, 256, 371], "ζ = 1/4*": [43, 43, 68, 78, 78, 82, 91, 91, 121, 160, 160, 168, 262, 262, 395], "ζ = 3/8*": [57, 57, 76, 76, 84, 88, 95, 95, 123, 156, 156, 172, 270, 270, 417], "ζ = 1/2": [63, 63, 74, 74, 85, 96, 97, 97, 123, 154, 154, 173, 273, 273, 426]}, "(ζ, ζ, 0)": {"ζ = 0": [0, 0, 0, 80, 80, 80, 85, 85, 109, 164, 164, 165, 253, 253, 361], "ζ = 1/8*": [32, 33, 50, 78, 82, 85, 86, 87, 113, 159, 162, 169, 258, 278, 368], "ζ = 1/4": [52, 58, 74, 79, 86, 87, 90, 93, 128, 145, 154, 183, 270, 329, 381], "ζ = 3/8*": [42, 76, 83, 88, 90, 91, 92, 92, 130, 144, 146, 200, 278, 371, 387], "ζ = 1/2": [30, 80, 88, 88, 93, 93, 94, 94, 121, 137, 153, 208, 278, 386, 386]}, "(ζ, ζ, ζ)": {"ζ = 0": [0, 0, 0, 80, 80, 80, 85, 85, 109, 164, 164, 165, 253, 253, 361], "ζ = 1/8*": [38, 38, 60, 75, 83, 83, 91, 91, 112, 158, 158, 173, 280, 280, 364], "ζ = 1/4*": [53, 53, 62, 85, 85, 86, 108, 108, 127, 142, 142, 193, 337, 337, 372], "ζ = 3/8*": [44, 45, 45, 88, 88, 89, 123, 123, 128, 128, 133, 215, 384, 384, 389], "ζ = 1/2": [32, 32, 32, 88, 88, 88, 122, 122, 131, 131, 131, 225, 402, 402, 402]}}, "density_of_states": {"bin_width_cm-1": 25, "percent_of_modes": [0, 5, 14, 28, 8, 14, 5, 4, 2, 0, 2, 3, 3, 2, 3, 6, 1]}, "mean_frequency_cm-1": 152, "mean_frequency_by_element_cm-1": {"Sr": 111, "Sb": 85, "N": 339}, "debye_temperature_of_the_mean_frequency_K": 291, "widest_gap_cm-1": 28, "branch_groups": [{"branches": 12, "range_cm-1": [0, 225], "kinetic_energy_percent": {"Sr": 74, "Sb": 25}}, {"branches": 3, "range_cm-1": [253, 426], "kinetic_energy_percent": {"N": 98}}], "zero_point_energy_meV_per_atom": 28.2, "vibrational_free_energy_meV_per_atom": {"50 K": 27, "100 K": 21, "200 K": -3, "298 K": -38, "600 K": -188, "1000 K": -446}, "vibrational_entropy_J_per_K_mol_atoms": {"50 K": 6.0, "100 K": 15.8, "200 K": 29.6, "298 K": 38.7, "600 K": 55.5, "1000 K": 68.2}, "isochoric_heat_capacity_J_per_K_mol_atoms": {"50 K": 10.5, "100 K": 17.4, "200 K": 22.0, "298 K": 23.5, "600 K": 24.5, "1000 K": 24.8}, "isochoric_specific_heat_at_298_K_J_per_g_K": 0.294, "mean_on_site_force_constant_N_per_m": {"Sr": 76, "Sb": 55, "N": 98}, "rms_displacement_along_one_axis_at_298_K_Å": {"Sr": 0.113, "Sb": 0.098, "N": 0.086}, "rms_displacement_along_one_axis_at_0_K_Å": {"Sr": 0.046, "Sb": 0.041, "N": 0.062}}, "ground_state": {"method": "r²SCAN+rVV10", "program": "dft", "energy_above_hull_meV_per_atom": 0, "magnetic_order": "none"}, "notes_on_the_results": {"notes": ["The zone's boundary is listed only where a wave doubles the cell. The softest mode there has 100% of its kinetic energy on Sr. Sr moves furthest.", "The remaining notes are on the crystal's structure and ground state.", "Learned potentials relaxed some other structures of this formula and put them higher, and DFT didn't calculate them, so one may still be lower."]}, "run_times": {"this_property": ["r²SCAN+rVV10 single point (5 atoms, 8×8×8 k-mesh): 11 s on 4 vCPUs (AMD EPYC).", "r²SCAN+rVV10 single point, 15 runs: from 11 s (5 atoms, 8×8×8 k-mesh) to 74 s (20 atoms, 128 k-points) on 16 vCPUs (AMD EPYC), summing to 8.3 min.", "r²SCAN DFPT permittivity and Born charges with their ground state (5 atoms, 7×7×7 k-mesh, 14×14×14 k-mesh for the density and further k-points of its own for the field's response): 36 s on 4 vCPUs (AMD EPYC).", "phonopy, phonon spectrum and thermal properties from given force constants (5 atoms): 2 s on 4 vCPUs (Intel Xeon).", "phonopy, phonon density of states from given force constants (5 atoms): 2 s on 4 vCPUs (Intel Xeon).", "phonopy, phonon dispersion from given force constants (5 atoms): 2 s on 4 vCPUs (Intel Xeon).", "Together these used 2.3 vCPU-hours."]}}